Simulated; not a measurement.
{"formula": "K2SrF4", "space_group": "Pbam", "property": "orbital make-up of the electronic states", "method": {"name": "r²SCAN, with Löwdin's projections of the states", "program": "our DFT code", "known_error": "In our tests on 61 crystals, our DFT code and VASP agreed within 0.05 eV on a centre and 1 point on a share nine times in ten, but another choice of orbitals often changes a share by 10 to 60% of itself, and typically moves a centre by 0.1 eV, or by 0.3 for an early metal's d and 0.7 for a metal's p."}, "notes": ["Our DFT code projects the states on free atoms' orbitals, made orthogonal by Löwdin's method, and our own script averages over energy, so counts and shares are approximate.", "A shell's centre is the mean energy of the middle 80% of its filled states, over all its element's atoms, and its marks are the means around their 10% and 90% points. Its count includes its share of the bonds, so a formally empty shell has one too.", "What a shell has below the lowest energy that is counted, as in the 2s bands of N, O and F, is left out, so its count can be short.", "Energies are from the valence-band top, and states are counted down to −12 eV, or −17 for K 3p. A shell may have gaps between its marks, so its centre is a mean and needn't be a level. Weight in a distant band can pull a mark far out, and the centre too.", "The shares of the highest filled and the lowest empty state are means over any states that are degenerate with them. Those within 0.3 eV can differ, since a flatter band nearby can outweigh that state.", "The empty d shell of Sr is projected on for the shares, and not for the counts.", "The d shell of Sr is wide enough to take in part of the neighbours' states, so its weight in the filled states can be too high.", "The remaining notes are on the crystal's structure and ground state.", "The gap of a halide in r²SCAN is typically 25 to 35% too narrow, by our tests."], "caution": "Some of these results are doubtful; see the notes after them.", "structure": {"cell": {"a": 6.427, "b": 10.79, "c": 3.814}, "sites": [["K", "4g", 0.0594, 0.3183, 0], ["Sr", "2b", 0, 0, 0.5], ["F", "4g", 0.2246, 0.0421, 0], ["F", "4h", 0.1541, 0.7988, 0.5]], "relaxed_in": "r²SCAN", "starting_structure": "a calculated one from the Alexandria database"}, "values": {"filled_shells": {"K 3p": {"electrons_per_atom": 6.0, "centre_eV": -9.57, "lower_mark_eV": -9.7, "upper_mark_eV": -9.4}, "F 2p": {"electrons_per_atom": 5.8, "centre_eV": -0.61, "lower_mark_eV": -1.2, "upper_mark_eV": -0.2}}, "shares_within_0.3_eV_of_the_valence_band_top_percent": {"F 2p": 97, "the rest": 2}, "shares_within_0.3_eV_of_the_conduction_band_bottom_percent": {"Sr 4d": 6, "F 2p": 1, "the rest": 93}, "shares_of_the_highest_filled_state_percent": {"F 2p": 97, "the rest": 3}, "shares_of_the_lowest_empty_state_percent": {"Sr 4d": 5, "the rest": 95}}, "ground_state": {"method": "r²SCAN", "program": "our DFT code", "energy_above_hull_meV_per_atom": 42, "magnetic_order": "none"}, "notes_on_the_results": {"notes": ["The highest energy at which K 3p holds most of the states is −9.30 eV, and the next band begins 7.85 eV above that.", "The rest of the states lies in shells that aren't named, such as most elements' outer s, or in no orbital, as between the atoms. At the conduction-band bottom it is so large that the named shells are a poor description. Most metals' empty p shells aren't projected on, so their neighbours' counts and shares take in part of that weight."]}, "run_times": {"this_property": ["Our DFT code, r²SCAN single point with density of states, 2 runs (14 atoms, 84 k-points, 810-point k-mesh for the density of states): 39 s each on 16 vCPUs (Intel Xeon).", "Of these, the runs added for the analysis of the shells (methods run: r²SCAN) used 10 vCPU-minutes.", "Of these, the runs added for the analysis of the band edges (methods run: r²SCAN) used 10 vCPU-minutes.", "A calculation may also rest on runs that weren't added for it."]}}